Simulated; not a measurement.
{"formula": "FeB", "space_group": "Pnma", "property": "the elastic constants, and the bulk, shear and Young's moduli", "method": {"name": "small strains, starting from the crystal as relaxed in vdW-DF-cx", "program": "VASP 6.6.1", "run_in": "vdW-DF-cx", "as_run": ["VASP strained the relaxed crystal, in vdW-DF-cx."], "in_general": "The cell is strained slightly along each independent direction, its atoms are relaxed, and the elastic constants are read from the stresses, in the ground state's own method and magnetic order. The moduli are Hill's means for a dense polycrystal at 0 K. They say how a perfect crystal gives at first, and nothing of when it yields or breaks. Our DFT code, VASP or ABINIT gives the forces and stresses, and our own scripts fit the constants to them. Outside our DFT code they also relax the atoms, and they correct VASP's stress for its cutoff."}, "notes": ["VASP strained the relaxed crystal, in vdW-DF-cx."], "structure": {"cell": {"a": 5.355, "b": 2.94, "c": 3.968}, "sites": [["Fe", "4c", 0.1778, 0.25, 0.1207], ["B", "4c", 0.0353, 0.25, 0.6212]], "relaxed_in": "vdW-DF-cx", "starting_structure": "a measured one from the Crystallography Open Database"}, "values": {"bulk_modulus_in_GPa": 304, "shear_modulus_in_GPa": 140, "Young's_modulus_in_GPa": 364}, "notes_on_the_results": {"notes": ["Elastic constants in GPa (atoms relaxed under strains of about 2%, x along a and y in the plane of a and b): C₁₁ = 384, C₁₂ = 273, C₁₃ = 197, C₂₂ = 439, C₂₃ = 226, C₃₃ = 535, C₄₄ = 209, C₅₅ = 121, C₆₆ = 207.", "A polycrystal, by Hill's mean: bulk modulus 304 GPa, shear modulus 140 GPa, Young's modulus 364 GPa, Poisson's ratio 0.30."]}, "run_times": {"this_calculation": ["The learned potential PET-OMat, finite-difference Hessian to precondition DFT's relaxation, 7 runs (8 atoms): 11 to 12 s each on 4 vCPUs (AMD EPYC), summing to 79 s.", "VASP, vdW-DF-cx relaxation in a fixed cell for the elastic constants, 7 runs (8 atoms, 5,083 k-points, spin-polarised): from 18 min (2 steps) to 2.6 h (3 steps) on 16 vCPUs, summing to 11 h.", "Together these used 174 vCPU-hours."]}}